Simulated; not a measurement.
{"formula": "YPt6In", "space_group": "P4/mmm", "property": "optical response and colour of a metal", "method": {"name": "r²SCAN", "program": "dft", "known_error": "In our tests on 21 metals, its reflectance near 633 nm missed the measured one by 4 percentage points in the median, but by 19 to 28 in copper, TiN and AuAl₂, and in an earlier test by 38 in VN."}, "notes": ["The spectrum is that of independent particles, without local fields or spin–orbit coupling. The free electrons' damping isn't calculated, but taken as 0.1 eV. The transitions between bands are smeared by 0.1 eV, and their lifetimes, which would smooth peaks and dips, are left out.", "A reflectance is a flat surface's at normal incidence, and the colour is that of its mirror reflection in daylight. They and ε are means over polarisations. The film is free-standing and has that mean ε, and the sunlight is AM1.5G. The sphere is far smaller than the wavelength, and a value for a range is a mean over photon energy. The dip is the lowest clear local minimum from 390 to 750 nm, and its place is only rough.", "The lowest plasmon is taken as the first energy at which ε₁ rises through zero with an ε₂ under 2, or under 5 if that zero is sharp. The strongest peak of energy loss can lie far higher. Over 8 eV ε₁ often grazes zero, so the plasmon can be many eV wide, and another zero could have counted. Its energy hasn't been tested against measurement."], "values": {"unscreened_plasma_energy_of_free_electrons_eV": 4.46, "least_unscreened_plasma_energy_over_polarisations_eV": 4.24, "polarisation_of_plasmon_and_onset": "none, as they are those of the mean ε", "lowest_plasmon_eV": 21.82, "interband_onset_eV": null, "reflectance_percent": {"450 nm": 64, "550 nm": 58, "633 nm": 56, "650 nm": 56}, "permittivity_at_633_nm": {"ε1": 7.7, "ε2": 29}, "dip_in_reflectance": {"wavelength_nm": 740, "reflectance_percent": 53}, "interband_ε2": {"0.5 eV": 25, "0.75 eV": 36, "1 eV": 38, "1.25 eV": 35, "1.5 eV": 26, "2 eV": 29, "3 eV": 13, "5 eV": 8.1}, "colour_CIELAB": {"L*": 81, "a*": 0, "b*": -5, "C*": 5}, "sunlight_absorbed_by_an_opaque_piece_percent": 40, "daylight_through_a_10_nm_film_percent": 14, "width_of_hyperbolic_range_eV": 0.0, "absorption_of_a_small_sphere_in_water_um2_per_um3": {"400 to 700 nm": 11, "700 to 1350 nm": 4.5}, "mean_interband_ε2_from_800_to_2500_nm": 34}, "structure": {"cell": {"a": 4.067, "c": 8.07}, "sites": [["Y", "1a", 0, 0, 0], ["Pt", "1c", 0.5, 0.5, 0], ["Pt", "1d", 0.5, 0.5, 0.5], ["Pt", "4i", 0, 0.5, 0.2561], ["In", "1b", 0, 0, 0.5]], "relaxed_in": "r²SCAN", "starting_structure": "a calculated one from the Alexandria database"}, "ground_state": {"method": "r²SCAN", "program": "dft", "energy_above_hull_meV_per_atom": 0, "magnetic_order": "none"}, "notes_on_the_results": {"notes": ["The free electrons' plasma energy is 4.46 eV (4.6 across c and 4.2 along c). The mean ε₁ first rises through zero at 0.71 eV, but with an ε₂ of 40 that is too damped to count as a plasmon. The lowest zero that is sharp, or has little loss, is the plasmon at 21.82 eV.", "Up to 8 eV, the mean ε₂ of the transitions between bands has local peaks of 38 at 1.0 eV and 31 at 2.4 eV. It is already over 1 at 0.3 eV, the lowest energy that is looked at, so no onset is given. A clear window, in which it stays under 1 just above the plasmon, is looked for only where the plasmon lies under 5 eV.", "The absorption of a small sphere of it in water has no strong, clear peak between 0.5 and 5 eV, but rises to 59 μm² per μm³ by 5 eV. The sphere's plasmon needs ε₁ near −3.5 and a small ε₂.", "From 1.35 eV to 1.69 eV, ε₁ is negative for one polarisation and positive for another, and that is the widest of several such stretches. But to count as hyperbolic it has to be larger in size than ε₂ in both, and no such range is 0.05 eV wide. Within that stretch it comes nearest at 1.52 eV, where ε is 3.7 + 23i across c and −4.9 + 31i along c."]}, "run_times": {"this_property": ["r²SCAN single point with independent-particle optics (8 atoms, 432 k-points, 144 bands, k·p interpolation between the k-points): 95 s on 4 vCPUs (AMD EPYC)."]}}